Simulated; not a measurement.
{"formula": "NaHf2(AsO4)3", "space_group": "R-3c", "property": "band gap", "method": {"name": "HSE06, without phonons or spin–orbit coupling, but for the values that name the coupling", "program": "dft"}, "notes": ["The change that spin–orbit coupling makes to the gap is from HSE06 made self-consistent with it."], "values": {"band_gap_eV": 6.2, "gap_type": "direct", "valence_top_at": "Γ", "conduction_bottom_at": "Γ", "least_direct_gap_eV": 6.2, "band_gap_with_spin_orbit_eV": 6.2, "least_direct_gap_with_spin_orbit_eV": 6.2}, "structure": {"cell": {"a": 9.168, "c": 22.932}, "sites": [["Na", "6b", 0, 0, 0], ["Hf", "12c", 0, 0, 0.1426], ["As", "18e", 0.2909, 0, 0.25], ["O", "36f", 0.0111, 0.1923, 0.1902], ["O", "36f", 0.0227, 0.1838, 0.9166]], "relaxed_in": "r²SCAN", "starting_structure": "a calculated one from the Materials Cloud three-dimensional crystals database, as copied in the data set Massive Atomic Diversity"}, "ground_state": {"method": "r²SCAN", "program": "dft", "energy_above_hull_meV_per_atom": 0, "band_gap_eV": 4.97, "band_gap_with_spin_orbit_eV": 4.97, "magnetic_order": "none"}, "notes_on_the_results": {"on_the_method": {"known_error": "In our tests on 19 crystals other than halides to which it gave over 6 eV, HSE06 missed the measured gap, mostly an edge of absorption, by 0.65 eV on average, and was usually too narrow."}}, "run_times": {"this_property": ["HSE06 single point (36 atoms, 2×2×2 k-mesh): 17 s on 16 vCPUs (AMD EPYC).", "HSE06+SOC single point (36 atoms, 2×2×2 k-mesh): 68 s on 32 vCPUs (AMD EPYC).", "Together these used 41 vCPU-minutes."]}}